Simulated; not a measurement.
{"formula": "PbVO2(SeO3)F", "space_group": "Pbca", "property": "the band gap in LAK, TASK, mTASK or HLE17, semilocal stand-ins for a hybrid", "method": {"name": "a meta-GGA made for gaps, starting from the crystal as relaxed in r²SCAN", "program": "VASP 6.6.1", "settings": {"functional": "mTASK"}, "run_in": "mTASK", "in_general": "Each meta-GGA is self-consistent on the ground state's structure and magnetic order, without spin–orbit coupling. Against measured gaps, our mean signed errors for s–p semiconductors and for insulators over 4.5 eV were: TASK +0.1 and −0.5 eV, mTASK +0.4 and +0.5, LAK −0.2 and −2.4, HLE17 −0.3 and −1.7, and r²SCAN −0.6 and −2.5. All were low for oxides with empty d shells, and TASK averaged −0.7 in oxides and fluorides. VASP gives the levels, and our own scripts find the band edges. Any check in GPAW calls Libxc through a wrapper of our own for LAK and HLE17, and makes some of its PAW files afresh.", "caveats": ["With Tl, Pb or Bi, mTASK's gaps lay 1.0 eV over the measured ones on average in our six tests, partly for want of spin–orbit coupling."]}, "notes": ["With Tl, Pb or Bi, mTASK's gaps lay 1.0 eV over the measured ones on average in our six tests, partly for want of spin–orbit coupling."], "values": {"band_gap_in_mTASK_in_eV": 3.46, "excess_of_the_least_direct_gap_over_the_band_gap_in_mTASK_in_eV": 0}, "structure": {"cell": {"a": 8.159, "b": 12.974, "c": 9.848}, "sites": [["Pb", "8c", 0.1463, 0.1744, 0.2387], ["V", "8c", 0.0821, 0.5969, 0.9492], ["Se", "8c", 0.1733, 0.5884, 0.5517], ["O", "8c", 0.0463, 0.016, 0.3732], ["O", "8c", 0.1323, 0.6074, 0.3873], ["O", "8c", 0.139, 0.1515, 0.5669], ["O", "8c", 0.1766, 0.6676, 0.8386], ["O", "8c", 0.2313, 0.0409, 0.055], ["F", "8c", 0.0974, 0.7011, 0.0999]], "relaxed_in": "r²SCAN", "starting_structure": "a measured one from the Crystallography Open Database"}, "notes_on_the_results": {"notes": ["Band gap in mTASK, by VASP, on the structure that r²SCAN gave: 3.46 eV, direct, at Γ.", "Band gap in r²SCAN itself, by our DFT code in the ground state: 3.01 eV, direct, at Γ."]}, "run_times": {"this_calculation": ["VASP, mTASK ground state and band-edge search (72 atoms, 12 k-points): 4.0 h on 16 vCPUs (Intel Xeon)."]}}